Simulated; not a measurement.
{"formula": "Mn3Cr3S8", "space_group": "R-3m", "property": "magnetocrystalline anisotropy and orbital moments", "method": {"name": "r²SCAN with spin–orbit coupling, in the projected form, by second variation, summed by tetrahedra, without the spins' canting", "program": "dft", "known_error": "On 20 ferromagnetic metals in our tests, given their measured structures and orders, it had the measured easy direction for 16 and the anisotropy constant within a factor of two for 10, but another order can reverse its sign. r²SCAN has no unique form for spins that can tilt. On 60 random magnets with small cells, in the DFT code but with smearing, older PAW data and coarser k-meshes, the spin–orbit part in its multicollinear form, which we trust less, differed from the projected form's by a median of 21%, and had the other sign for 6."}, "notes": ["These values belong to the calculated collinear order, which may well not be the real one, and another order would have others.", "The anisotropy field is 2K/M, the magnetic hardness is √(K/μ₀M²), and the bound on the energy product is for a coercivity as large as that field.", "The anisotropy is for 0 K, and includes the dipolar energy. We haven't tested the orbital moments against measurements.", "The remaining notes are on the crystal's structure and ground state.", "Without a U, r²SCAN can turn an insulating sulfide or selenide with moments into a metal, as r²SCAN did GaV₄S₈ in our tests, though most such metals had no gap in HSE06 either.", "r²SCAN can give a metal moments that are too large, or that the real one lacks, and can choose the wrong order."], "caution": "Some of these results are doubtful; see the notes after them.", "structure": {"cell": {"a": 7.158, "c": 17.543}, "sites": [["Mn", "3a", 0, 0, 0], ["Mn", "6c", 0, 0, 0.3757], ["Cr", "9d", 0.5, 0, 0.5], ["S", "6c", 0, 0, 0.2392], ["S", "18h", 0.1534, 0.8466, 0.0886]], "relaxed_in": "r²SCAN", "starting_structure": "a calculated one from the Alexandria database"}, "values": {"anisotropy_constant_MJ_per_m3": 0.015, "anisotropy_energy_meV_per_magnetic_atom": 0.004, "easy_axis": "c", "direction_is_clear_of_the_k_point_error": true, "anisotropy_field_T": 0.064, "magnetic_hardness_parameter": 0.23, "bound_on_the_energy_product_kJ_per_m3": 26, "spin_magnetisation_T": 0.58, "orbital_moments_μB": {"spins along c": {"Mn2": 0.005, "Cr": -0.017}, "spins along a": {"Mn2": 0.005, "Cr": -0.017}}}, "ground_state": {"method": "r²SCAN", "program": "dft", "energy_above_hull_meV_per_atom": 12, "magnetic_order": "ferrimagnetic", "kind_of_order_is_decided_in_this_method": false}, "notes_on_the_results": {"notes": ["In the calculated order, spins are parallel out to 3.58 Å, and opposed in half of the Cr–Mn2 pairs at 4.19 Å and in half of the Mn1–Mn2 pairs at 4.20 Å. An element's sites are numbered as they come in the structure. The real crystal's pattern can be another.", "Spin–orbit coupling is added to the collinear state by second variation. In r²SCAN the spin moments within atomic spheres are Mn1 3.83; Mn2 4.13 and −4.07; Cr 2.76; S1 −0.06; S2 −0.06 μB. The magnetic atoms are taken to be those of Mn1, Mn2 and Cr.", "The easy axis is c. Spins at right angles to it, along a, cost 0.0040 meV per magnetic atom more, so K = 0.0148 MJ/m³, to within about 0.0047 from the k-points and how they are summed.", "In meV per magnetic atom, the energy along a less that along c is made of +0.0001 from spin–orbit coupling in second variation with smearing, −0.0002 from removing the smearing and +0.0041 from the dipolar fields between the atoms (without a sample's shape). Half the change in each element's spin–orbit energy is Mn −0.0021, Cr +0.0026, S −0.0005. That splits what two elements cause together equally between them, and would add up to the first part if second order were exact. The shares leave out what removing the smearing adds, so they are at best a rough guide to which element causes the anisotropy.", "Orbital moments are means over a site's atoms, projected on orthogonalised (Löwdin) atomic orbitals, in second variation, and positive where parallel to the atom's spin.", "The elements' parts nearly cancel, so second variation may be far off a self-consistent result.", "The dipolar part is summed over the spin density of the run without spin–orbit coupling. It leaves out each atom's field on itself, taking an atom to be all the points that lie nearest to it. With touching spheres as the atoms, it would be +0.0040 meV per magnetic atom, in place of +0.0041.", "In its projected form, r²SCAN sees the spin density only along the direction that is being tested, so a tilt of the spins away from that direction has no exchange field. Symmetry lets the spins cant when they lie along some of these directions. The projected form leaves out the energy of that canting, which can exceed the whole anisotropy, and reverse its sign.", "The finest k-mesh has 1,568 points. The directions' energies are summed on it by tetrahedra, which have no smearing but converge more slowly with the k-mesh. The density, the spin and orbital moments and the elements' shares have a Gaussian smearing of 0.1 eV. The PAW data and the cutoff, of 528 eV, are the defaults of the DFT code.", "The remaining notes are on the crystal's structure and ground state.", "The magnetic order is undecided, since the lowest states are too close to rank with confidence.", "The Mn ions lie on a symmetry axis and, by a rough count from the net moment, may have their d level partly filled, and no run started from a Jahn–Teller distortion that alternates from ion to ion. So r²SCAN could have missed a gap that needs such a distortion, or an order of the orbitals or charges.", "In its magnetic order, a distortion shifts atoms by up to 0.03 Å, which is averaged out in the structure that is given."]}, "run_times": {"this_property": ["r²SCAN single point (14 atoms, 196 k-points, spin-polarised): 33 s on 4 vCPUs (Intel Xeon).", "NumPy and SciPy, dipolar sum over the spin density: 8 s on 4 vCPUs (Intel Xeon).", "r²SCAN single point with force-theorem magnetic anisotropy, continued from the converged state (14 atoms, 196 k-points, 1,568-point k-mesh for the non-self-consistent bands, spin-polarised): 5.8 min on 4 vCPUs (Intel Xeon).", "Together these used 26 vCPU-minutes."]}}